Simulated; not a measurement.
{"formula": "Ba3Pt2", "space_group": "P-3m1", "property": "optical response and colour of a metal", "method": {"name": "r²SCAN", "program": "dft", "known_error": "In our tests on 21 metals, its reflectance near 633 nm missed the measured one by 4 percentage points in the median, but by 19 to 28 in copper, TiN and AuAl₂, and in an earlier test by 38 in VN."}, "notes": ["The spectrum is that of independent particles, without local fields or spin–orbit coupling. The free electrons' damping isn't calculated, but taken as 0.1 eV. The transitions between bands are smeared by 0.1 eV, and their lifetimes, which would smooth peaks and dips, are left out.", "A reflectance is a flat surface's at normal incidence, and the colour is that of its mirror reflection in daylight. They and ε are means over polarisations. The film is free-standing and has that mean ε, and the sunlight is AM1.5G. The sphere is far smaller than the wavelength, and a value for a range is a mean over photon energy. The dip is the lowest clear local minimum from 390 to 750 nm, and its place is only rough.", "The lowest plasmon is taken as the first energy at which ε₁ rises through zero with an ε₂ under 2, or under 5 if that zero is sharp. The strongest peak of energy loss can lie far higher. Over 8 eV ε₁ often grazes zero, so the plasmon can be many eV wide, and another zero could have counted. Its energy hasn't been tested against measurement."], "values": {"unscreened_plasma_energy_of_free_electrons_eV": 3.03, "polarisation_of_plasmon_and_onset": "none, as they are those of the mean ε", "lowest_plasmon_eV": 9.04, "interband_onset_eV": null, "reflectance_percent": {"450 nm": 39, "550 nm": 29, "633 nm": 23, "650 nm": 26}, "permittivity_at_633_nm": {"ε1": 3.4, "ε2": 4.7}, "dip_in_reflectance": {"wavelength_nm": 620, "reflectance_percent": 22}, "interband_ε2": {"0.5 eV": 30, "0.75 eV": 26, "1 eV": 15, "1.25 eV": 14, "1.5 eV": 7.7, "2 eV": 4.4, "3 eV": 9.0, "5 eV": 5.2}, "colour_CIELAB": {"L*": 61, "a*": -6, "b*": -13, "C*": 14}, "sunlight_absorbed_by_an_opaque_piece_percent": 58, "daylight_through_a_10_nm_film_percent": 50, "width_of_hyperbolic_range_eV": 0.0, "absorption_of_a_small_sphere_in_water_um2_per_um3": {"400 to 700 nm": 15, "700 to 1350 nm": 13}, "mean_interband_ε2_from_800_to_2500_nm": 18}, "structure": {"cell": {"a": 5.29, "c": 6.952}, "sites": [["Ba", "1a", 0, 0, 0], ["Ba", "2d", "1/3", "2/3", 0.3295], ["Pt", "2d", "1/3", "2/3", 0.8085]], "relaxed_in": "r²SCAN", "starting_structure": "a calculated one from the Open Quantum Materials Database"}, "ground_state": {"method": "r²SCAN", "program": "dft", "energy_above_hull_meV_per_atom": 42, "magnetic_order": "none"}, "notes_on_the_results": {"notes": ["The mean ε₁ first rises through zero at 1.59 eV, but with an ε₂ of 7.3 that is too damped to count as a plasmon. The lowest zero that is sharp, or has little loss, is the plasmon at 9.04 eV.", "Up to 8 eV, the mean ε₂ of the transitions between bands has local peaks of 31 at 0.6 eV, 13 at 2.6 eV, 12 at 3.4 eV and 4.8 at 6.2 eV. It is already over 1 at 0.3 eV, the lowest energy that is looked at, so no onset is given. A clear window, in which it stays under 1 just above the plasmon, is looked for only where the plasmon lies under 5 eV.", "At 633 nm, depending on the polarisation, it reflects 22% across c and 26% along c, a contrast of 4 points.", "Between 0.5 and 5 eV, a small sphere of it in water absorbs with its most prominent peak at 1.54 eV, where its cross-section for each volume is 19 μm² per μm³ and ε is −1.3 + 7.4i for the polarisation that absorbs most. By 5 eV that cross-section has risen further, to 87. The sphere's plasmon needs ε₁ near −3.5 and a small ε₂.", "From 3.72 eV to 4.44 eV, ε₁ is negative for one polarisation and positive for another, and that is the widest of several such stretches. But to count as hyperbolic it has to be larger in size than ε₂ in both, and no such range is 0.05 eV wide. Within that stretch it comes nearest at 4.30 eV, where ε is −1.0 + 7.4i across c and 1.0 + 7.1i along c.", "The remaining notes are on the crystal's structure and ground state.", "Another structure of this formula, one built by analogy with a form of Sr₃Pt₂, in space group R-3, lies 22 meV per atom below the crystal."]}, "run_times": {"this_property": ["r²SCAN single point with independent-particle optics (5 atoms, 448 k-points, 106 bands, k·p interpolation between the k-points): 90 s on 4 vCPUs (Intel Xeon)."]}}